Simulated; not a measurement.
{"formula": "Cu0.1Ag0.9InTe2", "space_group": "I-42d", "property": "random alloy", "of": {"alloy": "Cu1-xAgxInTe2", "x": 0.9}, "method": {"name": "r²SCAN+rVV10 on a special quasirandom cell of 80 atoms, at 0 K and without the entropy of mixing; the gap is HSE06's without spin–orbit coupling, self-consistent on one k-point, plus what a dense mesh adds in the end members, and with degenerate band edges averaged", "program": "The DFT code, and icet 4.0 for the arrangement", "known_error": "In our tests on 14 alloys of tetrahedral semiconductors, the gap (with spin–orbit coupling, where that was calculated) was on average 0.2 eV narrower than the measured one (mostly at low temperature); and six alloys' interaction parameters lay on average 0.03 eV from those fitted to phase diagrams, usually above."}, "notes": ["The gap with spin–orbit coupling is HSE06's, less the 0.19 eV that the coupling takes from the end members' gaps in r²SCAN+rVV10, in proportion.", "In our tests two codes' mixing energies differed by up to 1.3 meV per atom, which here would be 0.06 eV in the interaction parameter.", "The cell holds only 2 Cu atoms, so it is a rough stand-in for a random alloy, above all for the bowing.", "The distances are means over each shared site's 4 nearest atoms.", "The formation energy is relative to fcc Ag, fcc Cu, fcc In and trigonal Te."], "structure": {"cell": {"a": 6.442, "c": 12.747}, "sites": [[{"Cu": 0.1, "Ag": 0.9}, "4a", 0, 0, 0], ["In", "4b", 0, 0, 0.5], ["Te", "8d", 0.2427, 0.25, 0.125]], "relaxed_in": "r²SCAN+rVV10", "starting_structure": "one between the relaxed CuInTe2 and AgInTe2, both begun in the structure of CuInTe2, which is a measured one from the Crystallography Open Database"}, "values": {"band_gap_eV": 0.99, "band_gap_with_spin_orbit_eV": 0.8, "gap_type": "direct", "valence_top_at": "Γ", "conduction_bottom_at": "Γ", "bowing_at_this_x_eV": 0.1, "end_members_gaps_in_this_structure_eV": {"CuInTe2": 1.02, "AgInTe2": 0.99}, "mixing_energy_meV_per_atom": 1.5, "interaction_parameter_eV_per_shared_site": 0.066, "formation_energy_eV_per_atom": -0.324, "density_g_per_cm3": 5.95, "volume_Å3_per_atom": 33.06, "volume_above_vegards_law_percent": 0.0, "mean_nearest_neighbour_distances_Å": {"Cu–Te": 2.59, "Ag–Te": 2.77}}, "ground_state": {"method": "r²SCAN+rVV10", "program": "dft", "energy_above_hull_meV_per_atom": 1}, "notes_on_the_results": {"notes": ["The structure is the supercell's average, in CuInTe2's symmetry, and the atoms lie up to 0.19 Å from its sites. A learned potential took the relaxation's first steps, and DFT finished it."]}, "run_times": {"this_property": ["r²SCAN+rVV10 single point, 4 runs (8 atoms): from 10 s (75 k-points) to 15 s (6×6×6 k-mesh) on 4 vCPUs (AMD EPYC), summing to 52 s.", "r²SCAN+rVV10 relaxation (8 atoms, 75 k-points, 5 steps): 15 s on 4 vCPUs (AMD EPYC).", "r²SCAN+rVV10 single point with band energies, 2 runs (8 atoms, 5×5×5 k-mesh): 13 s (bands at 3 k-points) and 25 s (bands at 61 k-points) on 4 vCPUs (AMD EPYC).", "r²SCAN+rVV10+SOC single point with band energies, 2 runs (8 atoms, 75 k-points): 14 s (bands at 9 k-points) and 21 s (with a search for the band edges over many further k-points) on 16 vCPUs.", "The learned potential PET-MAD, first guess at the structure, which DFT may not use (8 atoms): 9 s on 4 vCPUs (AMD EPYC).", "r²SCAN+rVV10 single point, 7 runs (8 atoms): from 13 s (147 k-points) to 21 s (80 k-points) on 4 vCPUs (Intel Xeon), summing to 1.9 min.", "r²SCAN+rVV10 relaxation, 2 runs (8 atoms): 12 s (36 k-points, 4 steps) and 17 s (75 k-points, 6 steps) on 4 vCPUs (Intel Xeon).", "r²SCAN+rVV10 relaxation (80 atoms, 2×2×2 k-mesh, 4 steps): 74 s on 16 vCPUs (AMD EPYC).", "r²SCAN+rVV10 single point with band energies, 2 runs: 5 s (8 atoms, 5×5×5 k-mesh, bands at 61 k-points) and 17 s (80 atoms, 1 k-point, bands at 1 k-point) on 16 vCPUs (AMD EPYC).", "r²SCAN+rVV10 single point with band energies, 3 runs (8 atoms): from 8 s (10 k-points, bands at 2 k-points) to 11 s (5×5×5 k-mesh, bands at 3 k-points) on 4 vCPUs (Intel Xeon), summing to 28 s.", "The learned potential PET-MAD, relaxations of the shaken end members, with the choice of their supercell (80 atoms): 46 s on 4 vCPUs (AMD EPYC).", "HSE06 single point with band energies, 4 runs (8 atoms, bands at 2 k-points): from 11 s (10 k-points) to 38 s (75 k-points) on 16 vCPUs, summing to 79 s.", "icet and the learned potential PET-MAD, search for a special quasirandom structure, and its relaxation to start DFT from (80 atoms): 57 s on 4 vCPUs (AMD EPYC).", "r²SCAN+rVV10+SOC single point with band energies, 2 runs (8 atoms, 10 k-points, bands at 2 k-points): 23 to 25 s each on 4 vCPUs (Intel Xeon).", "HSE06 single point with unfolded bands (80 atoms, 1 k-point, bands at 1 k-point): 46 min on 32 vCPUs (Intel Xeon).", "Together these used 26 vCPU-hours.", "Of these, the runs added for a random alloy's supercell (methods run: r²SCAN+rVV10, a learned potential, HSE06, r²SCAN+rVV10+SOC) used 26 vCPU-hours.", "A calculation may also rest on runs that weren't added for it.", "Its runs, timed or not, include those on its pure end members."]}}